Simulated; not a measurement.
{"formula": "TiSnO3", "space_group": "P4mm", "property": "piezoelectric response", "method": {"name": "r²SCAN, from the Berry phases and stresses of strained cells, the Born charges and the vibrations at Γ, at 0 K", "program": "dft", "known_error": "In our tests of r²SCAN on three crystals like wurtzite, d₃₃ was 2 to 20% from the measured one, and a soft crystal's coefficients, or those whose electrons' and atoms' parts largely cancel, can be much further off."}, "notes": ["The coefficients are the independent ones of one domain, in Voigt's notation, with x along a and y in the plane of a and b. e is for a held strain, and d for a free crystal. Both change sign in the inverted crystal.", "The values leave out spin–orbit coupling.", "The remaining notes are on the crystal's structure and ground state.", "The gap in r²SCAN is typically 20 to 30% too narrow, by our tests."], "values": {"largest_longitudinal_e_C_per_m2": 4.39, "largest_longitudinal_d_pC_per_N": 73.7, "largest_shear_d_pC_per_N": 175, "size_of_hydrostatic_d_pC_per_N": 28.7, "largest_longitudinal_g_mV_m_per_N": 186, "largest_thickness_coupling_k2_percent": 34.6, "largest_shear_thickness_coupling_k2_percent": 53.5, "largest_clamped_film_e31f_C_per_m2": 3.77, "largest_harvesting_figure_GPa": 28.9, "e_C_per_m2": {"e15": -4.65, "e31": -1.16, "e33": -1.68}, "d_pC_per_N": {"d15": -175, "d31": 1.7, "d33": -32.2}, "elastic_constants_GPa": {"C11": 190, "C12": 89.7, "C13": 51.2, "C33": 57.7, "C44": 26.6, "C66": 105}}, "structure": {"cell": {"a": 3.805, "c": 4.579}, "sites": [["Ti", "1a", 0, 0, 0], ["Sn", "1b", 0.5, 0.5, 0.4241], ["O", "1a", 0, 0, 0.6272], ["O", "2c", 0.5, 0, 0.1272]], "relaxed_in": "r²SCAN", "starting_structure": "a calculated one from the Alexandria database"}, "ground_state": {"method": "r²SCAN", "program": "dft", "energy_above_hull_meV_per_atom": 94, "magnetic_order": "none"}, "notes_on_the_results": {"notes": ["The longitudinal e is largest in size along any direction 51° from c, at −4.39 C/m². Of that, +0.04 comes from the electrons with the atoms held, and −4.43 from the atoms' shifts, to which the vibration at 74 cm⁻¹ (42% O, 42% Sn and 16% Ti, by kinetic energy) gives −3.29.", "A plate's most nearly longitudinal thickness vibration has a coupling k² of up to 34.6%, with the plate's normal along (x, y, z) = (0.35, 0.00, 0.94). Along it, the static permittivity with the cell held is 21.7, and the stiffness against stretching is 69 GPa. A shear thickness vibration's k² is up to 53.5%, with the normal along any direction normal to c. Its motion is along (x, y, z) = (0.00, 0.00, 1.00) if the normal lies along x, with an e of 4.65 C/m² in size and a stiffness at zero field of 26.6 GPa. The static permittivity along that normal is 79.6.", "In a film that its substrate holds in the plane, the transverse coefficient e₃₁,f, which is the charge on its faces for a stretch in the plane, is up to 3.77 C/m² in size, with the film's normal along (x, y, z) = (0.68, 0.00, 0.73). With that normal, e₃₁,f is +3.77 C/m² for a stretch along (x, y, z) = (0.73, 0.00, −0.68), against +1.85 for one across that. Of the +3.77, +0.67 comes from the electrons with the atoms held, and +3.10 from the atoms' shifts, to which the vibration at 74 cm⁻¹ (42% O, 42% Sn and 16% Ti, by kinetic energy) gives +4.19. The harvesting figure e₃₁,f²/ε is up to 28.9 GPa, with the normal along (x, y, z) = (0.37, 0.37, 0.85), where e₃₁,f is 3.49 C/m² in size and the film's relative permittivity is 47.7.", "In size, the largest longitudinal d is 73.7 pC/N, along any direction 50° from c. The largest voltage coefficient g of a plate with electrodes on its faces, which is d over the free crystal's permittivity, both along its normal, is 186 mV m/N, along c. The largest shear coefficient of any cut is 175 pC/N in size, with the field along any direction normal to c, and the shear in a plane that contains the field. The hydrostatic coefficient, which is the polarisation that an equal pressure on all sides gives, is 28.7 pC/N in size. For a field along the polar axis, in whichever sense gives the larger result, the least of the three principal strain coefficients is −1.7 pC/N.", "The remaining notes are on the crystal's structure and ground state.", "Another structure of this formula, one from the Materials Project in space group R-3, lies 83 meV per atom below the crystal."]}, "run_times": {"this_property": ["r²SCAN DFPT Γ-point phonons, permittivity and Born charges with their ground state (5 atoms, 200 k-points, further k-points of its own for the field's response): 27 s on 4 vCPUs (Intel Xeon).", "r²SCAN DFPT Γ-point phonons with their ground state (5 atoms, 864 k-points): 17 s on 16 vCPUs (Intel Xeon).", "r²SCAN single point with Berry-phase polarisation, 5 runs (5 atoms, 294 k-points): 3 to 10 s each on 4 vCPUs, summing to 28 s.", "Together these used 8.2 vCPU-minutes."]}}